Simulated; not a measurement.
{"formula": "PuIn3", "space_group": "Pm-3m", "property": "surface energy and work function", "of": {"face": "(1 1 0)", "termination": "half a plane of In, with PuIn at 1.64 Å beneath it as cut"}, "method": {"name": "r²SCAN on a slab", "program": "dft", "known_error": "In our r²SCAN tests on four faces of Fe and Ni, work functions were 0.25 to 1.0 eV too low, and Fe's mean surface energy matched measurement; other magnets' are untested."}, "notes": ["The slab was started in the crystal's magnetic order, and no other was tried at the face.", "Its f electrons can settle in other orbitals than the crystal's, which isn't checked directly. In our tests that moved a metal's surface energy by about 0.1 J/m², and made an oxide's far too high.", "The surface stress is rough: in our test on one face of a metal, it went from 0.8 to 1.9 N/m with the mesh and the thickness.", "The moments are sizes, for each element's outermost atoms, however deep those lie. Each is within a sphere whose radius is about 0.4 of its atom's shortest bond, so a change in that bond at the face changes the value by that alone.", "The cut leaves half of one plane on each side, and a face that ends in a whole plane can have very different values.", "The cut breaks 19.6 In–In (3.28 to 3.29 Å) and 19.6 Pu–In (3.28 to 3.29 Å) bonds per nm², for the two new faces together.", "The slab is bare and stoichiometric. A learned potential (PET-OMat) chose its cut and starting positions, from which r²SCAN relaxed it. A reconstruction may have been missed, and no other thickness was tried.", "The values leave out spin–orbit coupling.", "The remaining notes are on the crystal's structure and ground state.", "A partly filled 5f shell has several states in r²SCAN, and a calculation can end in one that is up to 0.1 eV per atom above the lowest, with another gap and another ranking of the magnetic orders. In our tests, r²SCAN's volumes for metals with moments on plutonium ran from 6% too small to 10% too large.", "The ground state's moments on plutonium are the spins alone, without the orbital moments that spin–orbit coupling brings. The real moments on plutonium, and their order, may be quite different, and in many such metals they vanish.", "DFT can miss strong correlation in the 5f bands of plutonium, so the real states at the Fermi level may be quite different.", "r²SCAN can give a metal moments that are too large, or that the real one lacks, and can choose the wrong order."], "caution": "Some of these results are doubtful; see the notes after them.", "values": {"surface_energy_J_per_m2": 1.03, "work_function_eV": 3.74, "tensile_surface_stress_averaged_over_directions_N_per_m": 0.4, "outer_atoms_move_out_from_slab_middle_A": {"In": -0.14}, "moment_within_spheres_of_topmost_atoms_μB": {"Pu": 5.35}, "their_moment_within_spheres_in_the_crystal_μB": {"Pu": 5.3}}, "structure": {"cell": {"a": 4.65}, "sites": [["Pu", "1a", 0, 0, 0], ["In", "3c", 0, 0.5, 0.5]], "relaxed_in": "r²SCAN", "starting_structure": "a measured one from the Crystallography Open Database", "slab": {"atoms": 32, "thickness_A": 13.1, "surface_cell": {"a": 6.57, "b": 9.32, "gamma": 90.0}}}, "ground_state": {"method": "r²SCAN", "program": "dft", "energy_above_hull_meV_per_atom": 0, "magnetic_order": "antiferromagnetic"}, "notes_on_the_results": {"notes": ["The final run lies 0.02 J/m² above the end of the relaxation, so it may be in another state of its spins or orbitals, in which the atoms weren't relaxed.", "The final run leaves forces of up to 0.08 eV/Å, so the moves are rough.", "Another cut of this face gives 1.0 J/m², as the mean of its two sides.", "Another cut of this face gives 1.07 J/m².", "The remaining notes are on the crystal's structure and ground state.", "Learned potentials relaxed some other structures of this formula and put them higher, and DFT didn't calculate them, so one may still be lower.", "In its magnetic order, a distortion strains the crystal by up to 0.3%, which is averaged out in the structure that is given."]}, "run_times": {"this_property": ["The learned potential PET-OMat, first guess at the structure, which DFT may not use (8 atoms): 7 s on 4 vCPUs (Intel Xeon).", "The learned potential PET-OMat, screening and relaxations of candidate slabs, 3 runs (at most 96 atoms): from 31 s (1 face) to 85 s (9 faces) on 16 vCPUs (AMD EPYC), summing to 2.7 min.", "r²SCAN relaxation in a fixed cell, with its SCF unconverged, 3 runs (spin-polarised, cell with vacuum): from 6.4 min (24 atoms, 36 k-points) to 8.2 min (32 atoms, 24 k-points) on 16 vCPUs (AMD EPYC), summing to 21 min.", "r²SCAN relaxation in a fixed cell (32 atoms, 24 k-points, spin-polarised, cell with vacuum, 6 steps): 54 min on 32 vCPUs (AMD EPYC).", "r²SCAN relaxation in a fixed cell, 4 runs (spin-polarised, cell with vacuum): from 16 min to 40 min (both of those: 32 atoms, 24 k-points, 4 steps) on 16 vCPUs (AMD EPYC), summing to 2.0 h.", "r²SCAN single point, 4 runs (spin-polarised): from 21 s (16 atoms, 540 k-points) to 8.3 min (32 atoms, 54 k-points, cell with vacuum) on one H100 GPU, summing to 13 min.", "r²SCAN single point, 2 runs (8 atoms, spin-polarised): 1.9 min (1,134 k-points) and 6.1 min (1,125 k-points) on 4 vCPUs (Intel Xeon 6975P-C).", "r²SCAN single point, 2 runs (spin-polarised, cell with vacuum): 18 min (16 atoms, 108 k-points) and 51 min (32 atoms, 54 k-points) on 32 vCPUs.", "r²SCAN single point (8 atoms, 1,080 k-points, spin-polarised): 37 s on 16 vCPUs (AMD EPYC).", "r²SCAN single point, with its SCF unconverged, 3 runs (spin-polarised, cell with vacuum): from 9.9 min (16 atoms, 108 k-points) to 47 min (32 atoms, 54 k-points) on 16 vCPUs (AMD EPYC), summing to 78 min.", "Together these used 126 vCPU-hours and 13 min of an H100.", "These runs were for 5 cuts of its faces together."]}}